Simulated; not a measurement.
{"formula": "C17H18O4", "space_group": "Cc", "property": "spin–orbit splittings at the band edges", "method": {"name": "r²SCAN with spin–orbit coupling", "program": "dft", "known_error": "In our tests on 11 semiconductors with no atom heavier than tellurium, r²SCAN's split-off energies were typically 5% under the measured ones (in Carrier and Wei, arXiv:cond-mat/0403409), while its gaps are usually too narrow, and its spin splittings have had only one test against measurement (Sakano et al., arXiv:1205.3005)."}, "notes": ["The bands, and so the gap, were made self-consistent with spin–orbit coupling, with no atom moved.", "Coordinates of k are in the reciprocal axes of the conventional cell.", "The remaining notes are on the crystal's structure and ground state.", "In a crystal of molecules, the gap in r²SCAN+rVV10 was typically 35 to 45% narrower than by G₀W₀ in our tests."], "values": {"r²SCAN_gap_without_the_coupling_eV": 2.69, "r²SCAN_gap_with_the_coupling_eV": 2.69, "valence_top_at": "Γ", "conduction_bottom_at": "zone-boundary point k = (1, 0, 0)", "valence_spin_splitting_meV": 0, "valence_spin_splitting_coefficient_α_eV_Å": "under 0.05", "conduction_spin_splitting_meV": 0, "conduction_spin_splitting_coefficient_α_eV_Å": "under 0.05"}, "structure": {"cell": {"a": 21.327, "b": 7.609, "c": 8.882, "beta": 97.8}, "sites": [["C", "4a", 0, 0.0194, 0], ["C", "4a", 0.0077, 0.1519, 0.5742], ["C", "4a", 0.0142, 0.4999, 0.6848], ["C", "4a", 0.0436, 0.1447, 0.9881], ["C", "4a", 0.0641, 0.2495, 0.5839], ["C", "4a", 0.0674, 0.4193, 0.6393], ["C", "4a", 0.1086, 0.158, 0.0652], ["C", "4a", 0.1261, 0.1127, 0.217], ["C", "4a", 0.1546, 0.2301, -0.0159], ["C", "4a", 0.1881, 0.1368, 0.2866], ["C", "4a", 0.2166, 0.2503, 0.051], ["C", "4a", 0.2338, 0.204, 0.2047], ["C", "4a", 0.2476, 0.3684, 0.8258], ["C", "4a", 0.3146, 0.1958, 0.4177], ["C", "4a", 0.4024, 0.1468, 0.7638], ["C", "4a", 0.4546, 0.2676, 0.1212], ["C", "4a", 0.4577, 0.0926, 0.1728], ["H", "4a", 0.0171, 0.3663, 0.2262], ["H", "4a", 0.0293, 0.253, 0.9112], ["H", "4a", 0.0911, 0.0599, 0.2825], ["H", "4a", 0.1049, 0.1908, 0.5438], ["H", "4a", 0.1109, 0.4938, 0.6441], ["H", "4a", 0.1405, 0.2675, 0.8668], ["H", "4a", 0.2005, 0.1024, 0.4052], ["H", "4a", 0.2113, 0.4708, 0.8172], ["H", "4a", 0.2301, 0.257, 0.7538], ["H", "4a", 0.2905, 0.4216, 0.7899], ["H", "4a", 0.2902, 0.2813, 0.49], ["H", "4a", 0.3062, 0.058, 0.4437], ["H", "4a", 0.3652, 0.2223, 0.4371], ["H", "4a", 0.3547, 0.1718, 0.7889], ["H", "4a", 0.3656, 0.2854, 0.1388], ["H", "4a", 0.4151, 0.2433, 0.6818], ["H", "4a", 0.4358, 0.1562, 0.868], ["H", "4a", 0.4529, 0.4569, 0.4396], ["O", "4a", 0.2643, 0.3143, -0.0206], ["O", "4a", 0.2952, 0.234, 0.2615], ["O", "4a", 0.3996, 0.3589, 0.1107], ["O", "4a", 0.4016, 0.027, 0.2043]], "relaxed_in": "r²SCAN+rVV10", "starting_structure": "a measured one from the Crystallography Open Database"}, "ground_state": {"method": "r²SCAN+rVV10", "program": "dft", "energy_above_hull_meV_per_atom": 226, "magnetic_order": "none"}, "notes_on_the_results": {"notes": ["Without the coupling, neither edge is a threefold level that lies clear of the other bands, so no split-off energy is given.", "Spins at the valence edge: the band's two branches lie within 1 meV of each other. Near Γ they have no splitting that is linear in k, or one with a coefficient under 0.05 eV Å.", "Spins at the conduction edge: the band's two branches lie within 1 meV of each other. Near the zone-boundary point k = (1, 0, 0) they have no splitting that is linear in k, or one with a coefficient under 0.05 eV Å.", "The remaining notes are on the crystal's structure and ground state.", "Its volume ends 7% smaller than in the measured structure from which it began. The calculation leaves out thermal and zero-point expansion."]}, "run_times": {"this_property": ["r²SCAN single point, 2 runs (78 atoms): 6 s (15 k-points) and 31 s (60 k-points) on 16 vCPUs.", "r²SCAN single point with band energies, 2 runs (78 atoms, 15 k-points): 38 s (bands at 12 k-points) and 58 s (bands at 51 k-points) on 16 vCPUs (Intel Xeon).", "r²SCAN+SOC single point with band energies (78 atoms, 15 k-points, with a search for the band edges over many further k-points): 93 s on 16 vCPUs (AMD EPYC).", "Together these used 60 vCPU-minutes."]}}